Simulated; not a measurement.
{"property": "migration barrier, by several methods", "host": "BAs", "host_structure": "zinc-blende", "defect": "interstitial O", "charge": 0, "unpaired_electrons": 0, "definition": "The highest point of the lowest path that was found on which the guest can travel without end in at least one direction, counted from the defect's lowest form (a form is a relaxed local minimum), at a fixed charge and spin. As for diffusion in equilibrium, the path needn't pass through that form, though a guest that starts there has to get out of it first. The guest may take a host atom's site while that atom stays beside it (within 3.3 Å for the lowest form, unless the path has a lower one, and about 4.7 Å on the way, or 0.3 Å more in the larger cell). It leaves out the energy to form the defect, and any trapping at others. That path is r²SCAN's, for travel in all three dimensions. A rough first look in r²SCAN tried the charges +2, 0 and −2, and set aside +2 and −2, for which it had no lowest form that held its carriers. This one was taken as the only one left. It needn't be the stable one at a given Fermi level.", "in_every_method": "The structures are r²SCAN's, in fixed supercells on the host's r²SCAN lattice, and the other methods' values are at those. A method shares the doubts of those that it builds on. There is no zero-point, thermal or spin–orbit term, and the two functionals have no added dispersion term. The values are for supercells with no spin polarisation, and a state with opposite moments on two parts of the defect can be lower.", "check_against_measurements": "Only the two functionals were set against measurements of anything like this defect. The search can miss a lower form or path, which no later method would mend, and a measured barrier can include trapping or be along a harder direction.", "methods": [{"method": "r²SCAN", "program": "dft", "how": "Plane-wave PAW DFT, on the host's r²SCAN lattice, with the supercell fixed and all atoms free. Forms were relaxed from many starts and joined by climbing-image elastic bands, in r²SCAN at 420 eV, in 64 sites with 2×2×2 k-points. The search then went on from its low forms and hops in 216 sites with one mean-value k-point. In all it took 56 relaxations and 45 bands in r²SCAN. r²SCAN's barrier is from single points on the deciding structures, at 520 eV with 2×2×2 k-points. Those runs were made earlier, and aren't among the times below.", "known_error": "It missed 10 loosely measured barriers of interstitials, most in nitrides, by 0.43 eV on average (at worst 1.15 too low).", "barrier_eV": 2.47}, {"method": "HSE06", "program": "dft", "how": "r²SCAN's value, plus the change from r²SCAN to HSE06 in self-consistent single points, in 64 sites at 520 eV with 2×2×2 k-points.", "known_error": "With its own structures it did about as well as r²SCAN on those.", "doubts": ["Some of these results are doubtful; see the notes after them."], "barrier_eV": 2.54, "notes_on_the_results": {"doubts": ["In earlier runs, with structures that HSE06 relaxed itself, its barrier was 2.33 eV, so r²SCAN's may not suit this or the later methods."]}}, {"method": "RPA+ on r²SCAN's orbitals", "program": "dft", "how": "r²SCAN's value, plus the change from r²SCAN to exact exchange with random-phase correlation and a local short-range correction, evaluated once on r²SCAN's orbitals. That is for the whole cell of 64 sites at 500 eV, without the cores' correlation, at the one k-point (½, ½, 0).", "known_error": "It wasn't checked on this sort of defect, and was no nearer than r²SCAN to other guests' measured barriers. Another k-point moved its change by up to 0.24 eV in a test with a small gap, and by 0.03 or less in four others.", "barrier_eV": 2.4, "each_run_with_its_scf": ["12.9 minutes on 32 vCPUs, with 18 GiB", "10.8 minutes on 32 vCPUs, with 18 GiB"]}, {"method": "RPA+ on HSE06's orbitals", "program": "dft", "how": "HSE06's value, plus the change from HSE06 to exact exchange with random-phase correlation and a local short-range correction, evaluated once on HSE06's orbitals. That is for the whole cell of 64 sites at 500 eV, without the cores' correlation, at the one k-point (½, ½, 0).", "known_error": "It wasn't checked on this sort of defect, and was no nearer than r²SCAN to other guests' measured barriers. Other k-points moved its change by up to 0.05 eV in five hops in Si and Ge.", "barrier_eV": 2.42, "each_run_with_its_scf": ["13.3 minutes on 32 vCPUs, with 22 GiB", "14.3 minutes on 32 vCPUs, with 22 GiB"]}, {"method": "CCSD(T) embedded in RPA+", "program": "dft", "how": "The value in RPA+ on HSE06's orbitals, plus the change when coupled cluster with singles, doubles and perturbative triples replaces it for 60 electrons on and around 1 O, 3 As and 4 B, in the same cell and at the same k-point. It keeps about 8 to 11 virtual natural orbitals for each occupied one, with an MP2 correction for more. The rest of the crystal stays in RPA+.", "known_error": "It wasn't checked on this sort of defect, and was no nearer than r²SCAN to other guests' measured barriers. A larger region or more virtual orbitals moved it by up to 0.03 eV in five simple closed-shell hops.", "doubts": ["Some of these results are doubtful; see the notes after them."], "barrier_eV": 2.35, "each_run_with_its_scf_and_rpa": ["38.2 minutes on 32 vCPUs, with 38 GiB", "39.5 minutes on 32 vCPUs, with 38 GiB"], "notes_on_the_results": {"doubts": ["The region's orbitals weren't clearly set apart from the rest in both structures, so the two regions may not be alike.", "The program warned of embedding_orbital_count_uncertain, as given below."]}}], "warnings_in_those_runs": {"correlation_precision": "With these settings, the correlated method runs partly below double precision.", "embedding_orbital_count_uncertain": "The ccsd_t region doesn't have a well-defined number of occupied orbitals, so its energy can jump between runs."}, "structures": {"about": "r²SCAN's places in the smaller cell, in Å, of the atoms near the change, at the minimum and then at the saddle, where like atoms are paired by nearness. The saddle needn't lie beside the minimum, so the arrows needn't show a single hop, and an atom's periodic image may be nearer to the guest than the place that is shown. A star marks CCSD(T)'s region.", "unit_cell_ang": [[4.784, 0.0, 0.0], [0.0, 4.784, 0.0], [0.0, 0.0, 4.784]], "supercell_ang": [[0.0, 0.0, 9.568], [9.568, 0.0, 0.0], [0.0, 9.568, 0.0]], "atoms": ["O* 0.00 0.00 0.00 → 0.22 -0.06 -0.66", "As* -1.18 0.43 -1.16 → -1.55 -0.09 -0.64", "B* 0.52 -1.16 0.53 → 0.63 -1.04 0.31", "B* -2.13 -1.07 -2.11 → -2.24 -1.11 -2.19", "B* -2.22 1.45 0.26 → -2.24 1.46 0.38", "B* 0.24 1.45 -2.20 → 0.48 1.48 -2.20", "As* 1.67 0.09 1.69 → 1.62 0.15 1.61", "As* 1.54 -2.29 -0.85 → 1.62 -2.33 -0.88", "As -3.29 0.16 1.49 → -3.36 0.19 1.57", "As -3.29 -2.24 -0.87 → -3.36 -2.30 -0.91", "As -0.87 -2.28 1.55 → -0.86 -2.15 1.42", "As 1.46 2.51 -0.87 → 1.52 2.55 -0.84", "As 1.47 0.16 -3.27 → 1.52 0.12 -3.27", "As -3.30 0.17 -3.29 → -3.33 0.15 -3.32", "B 2.69 1.31 0.35 → 2.73 1.35 0.35", "B 0.33 1.31 2.71 → 0.32 1.33 2.70", "As -0.89 2.51 1.48 → -0.89 2.53 1.50", "B 2.68 -1.04 -2.06 → 2.73 -1.07 -2.08", "As -3.37 2.63 -0.90 → -3.34 2.60 -0.88", "As -0.92 2.63 -3.36 → -0.92 2.52 -3.25", "B -4.48 -1.05 0.32 → -4.49 -1.05 0.32"]}, "run_times": ["r²SCAN single point, in the DFT code, 2 runs (65 atoms): 12 to 14 s each on 16 vCPUs (AMD EPYC).", "HSE06 single point, in the DFT code, 2 runs (65 atoms): 93 to 94 s each on 16 vCPUs (AMD EPYC).", "RPA+ single point on r²SCAN's orbitals, in the DFT code, 2 runs (65 atoms): 647 to 777 s each on 32 vCPUs (AMD EPYC).", "RPA+ single point on HSE06's orbitals, in the DFT code, 2 runs (65 atoms): 802 to 860 s each on 32 vCPUs (AMD EPYC).", "CCSD(T) within RPA+ single point on HSE06's orbitals, in the DFT code, 2 runs (65 atoms): 2,293 to 2,372 s each on 32 vCPUs (AMD EPYC)."]}